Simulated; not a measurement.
{"material": "amorphous SiO₂/largely crystalline HfO₂ with an oxide layer of 75% Ac and 25% Y", "family": "dipole layers between amorphous silica and largely crystalline hafnia", "design": {"dopant": "Y", "codopant": "Ac", "share": 75}, "added_cations_1e14_per_cm2": {"Ac": 5.44, "Y": 1.81}, "method": "Learned potentials made this structure. NEP89 quenched the two films, and PET-MAD relaxed them, and then, with every mass set to 25 u, melted the middle of the stack at 5000 K, held it at 3200 K for 4.5 ps, cooled it to 1400 K in 9 ps and then to 100 K, and relaxed it. r²SCAN at 500 eV (PAW, Γ point, dipole correction) then relaxed it for up to 12 steps, towards 0.12 eV/Å. Atoms tagged 0 stayed where the potentials put them, and those tagged 2 moved as one body. The undoped stacks' and crystalline oxides' values were calculated beforehand in the DFT code, with the same PAW files. A threshold shift is the vacuum step of a blank, which is the same stack with a layer of HfO₂, less this stack's.", "check_against_measurements": "This method missed its check: for six elements, differences between mean shifts were 0.32 V off, where 0.25 was allowed and predicting no change gives 0.44. That supports a large change's direction, and not its size. The other quantities are unchecked. No measured shift was compared for Ac. Measured with Y alone, in other stacks: −0.14 V for 0.1 nm of its oxide, and −0.22 V for 0.7 nm (Zheng et al., IEEE Transactions on Electron Devices, 2022).", "limits": "There is no silicon channel, gate metal or fixed charge, and the layer was put at the interface by hand. The potentials have no explicit long-range electrostatics. PET-MAD's energies favour large dipoles more than r²SCAN's do, so it probably exaggerates differences between layers. The slab's free faces can set its gap. The melt's height is fixed by an assumed volume for each oxide, which the added thickness mostly repeats.", "note": "This is one small glass. Its step scatters from glass to glass by 0.6 to 1.2 V, depending on the layer, so only the mean of many is a prediction. A state's shares are as the DFT code divides it among the atoms, and another division would give other shares.", "zero_of_the_shifts": "The blank only adds HfO₂ to HfO₂, which should shift nothing, yet its vacuum step lies 0.26 ± 0.05 V from that of the stack with no layer, for an unknown cause. So the zero of these shifts is unsure by about that much, and those from the blank were mostly more negative than the measured ones.", "threshold_shift_of_all_cells_V": {"mean": -0.555, "standard_error": 0.07, "cells": 128, "mean_from_the_stack_with_no_layer": -0.291}, "r2SCAN": {"vacuum_step_hafnia_less_silica_eV": -1.628, "slab_gap_eV": 3.779, "highest_filled_state_shares": {"Si": 0.01, "O": 0.93, "Hf": 0.02, "Ac": 0.04, "Y": 0.0}, "lowest_empty_state_shares": {"Si": 0.0, "O": 0.42, "Hf": 0.58, "Ac": 0.0, "Y": 0.0}, "threshold_shift_V": 0.667, "largest_force_left_eV_per_angstrom": 0.081, "dopants": {"Ac": {"effective_coordination_number": 6.22, "oxygen_bond_angstrom": 2.582, "share_of_its_oxygens_on_Si": 0.52, "share_of_its_oxygens_on_Hf": 0.44}, "Y": {"effective_coordination_number": 4.92, "oxygen_bond_angstrom": 2.223, "share_of_its_oxygens_on_Si": 0.44, "share_of_its_oxygens_on_Hf": 0.56}}, "Si_O_Si_bridges": 41, "oxygens_on_one_Si": 14, "O_O_bonds": 0}, "structure_from_the_learned_potentials": {"cell_angstrom": [10.5, 10.5, 30.0], "elements": "Si O Si O O Si Si O Si O O O O Si O Si O O O O Si O Si O O Si Si Si O O O O Si O O Si O O O Si O O O Si O Si O O O O O O O Si Si O O O O O O O Si Si Si O Si O O Si O O Hf Hf Hf Hf Hf O O O Hf Hf O Hf Hf O O O O O O Hf O O O O O O Hf Hf O Hf O O O O O O Hf O O O Hf O Hf O Hf Hf O O O O O Hf O Hf O O O O O Hf Hf O Hf Hf O O O O O O O O Ac O Ac Y Ac O Ac O O Ac O O O Ac O Y O O O O", "tags": "11110010100100000000010111100001010100101010001010110011000111111111001122212222211122112112121211111212111212122212112122121212122112212111212211111111111111111111", "positions_angstrom": [[7.971, 5.261, 8.812], [8.097, 2.676, 15.599], [0.865, 0.806, 12.031], [0.297, 7.951, 13.447], [0.617, 8.298, 5.916], [5.634, 7.336, 8.596], [7.32, 3.355, 16.863], [6.863, 6.361, 9.046], [9.302, 8.056, 12.984], [8.092, 10.269, 7.992], [0.619, 5.64, 6.051], [4.998, 7.937, 9.956], [3.835, 1.949, 5.425], [0.667, 4.243, 6.882], [4.625, 6.351, 7.77], [8.202, 0.136, 6.398], [4.425, 3.103, 7.667], [7.179, 9.641, 5.586], [0.771, 4.534, 8.48], [8.822, 2.155, 8.626], [4.677, 1.736, 8.505], [3.791, 8.429, 12.122], [8.435, 2.931, 7.259], [2.681, 9.289, 9.745], [2.644, 6.125, 14.857], [3.185, 5.21, 11.256], [2.58, 2.425, 10.243], [1.352, 7.004, 6.512], [7.817, 1.752, 6.275], [5.42, 7.312, 5.424], [9.778, 3.491, 6.559], [0.56, 10.404, 10.692], [3.579, 0.453, 6.068], [9.891, 5.186, 15.388], [2.006, 3.444, 6.449], [3.461, 8.125, 10.581], [9.753, 10.49, 5.917], [1.272, 7.04, 8.145], [0.118, 6.006, 10.544], [5.799, 8.831, 5.99], [1.84, 1.461, 9.117], [2.869, 7.014, 5.963], [1.676, 0.119, 13.178], [7.788, 0.97, 9.04], [6.238, 1.427, 8.829], [0.658, 9.84, 6.413], [8.311, 4.749, 10.322], [2.009, 0.063, 5.859], [9.273, 6.086, 8.284], [0.725, 9.852, 8.022], [7.983, 0.71, 10.62], [8.836, 9.353, 12.137], [3.978, 0.544, 7.646], [3.627, 3.347, 6.271], [9.348, 5.413, 11.411], [1.738, 2.127, 11.595], [5.976, 8.555, 7.583], [4.214, 4.76, 5.672], [7.401, 4.099, 7.782], [2.786, 4.028, 10.2], [8.683, 6.783, 12.069], [4.105, 1.865, 10.04], [2.62, 4.651, 14.126], [0.282, 6.004, 8.935], [8.454, 0.425, 12.147], [2.254, 4.926, 12.575], [1.485, 10.359, 9.354], [9.566, 4.334, 12.546], [4.566, 9.791, 5.508], [4.319, 6.324, 6.168], [9.844, 1.286, 12.549], [2.8, 6.63, 10.515], [6.812, 4.417, 23.044], [9.4, 2.664, 24.143], [4.149, 9.666, 24.135], [2.805, 4.364, 19.187], [9.402, 9.663, 24.14], [8.253, 0.917, 24.568], [5.403, 6.164, 22.56], [2.682, 6.166, 22.755], [1.566, 4.417, 23.046], [5.201, 6.094, 20.485], [3.796, 9.24, 19.701], [0.394, 2.651, 20.362], [9.399, 6.162, 24.142], [5.443, 4.419, 24.519], [8.88, 6.664, 19.661], [9.525, 4.195, 20.1], [0.193, 7.919, 24.509], [3.036, 4.699, 17.239], [6.01, 5.665, 18.74], [1.566, 7.917, 23.039], [6.82, 5.595, 14.523], [8.252, 4.417, 24.57], [0.814, 9.531, 18.776], [0.192, 4.412, 24.516], [7.319, 2.649, 18.395], [3.532, 6.474, 19.518], [2.336, 8.046, 19.048], [7.991, 0.568, 18.719], [1.271, 0.88, 20.974], [6.815, 7.912, 23.04], [8.491, 9.575, 19.949], [2.679, 2.669, 22.759], [2.212, 7.97, 17.06], [8.928, 10.484, 17.065], [5.803, 3.585, 16.38], [0.154, 2.659, 22.561], [5.508, 2.826, 20.316], [7.933, 6.162, 22.749], [1.163, 6.046, 18.778], [5.4, 2.675, 22.559], [6.816, 0.916, 23.041], [2.679, 9.667, 22.747], [10.368, 9.916, 20.503], [5.442, 0.918, 24.508], [0.205, 9.487, 16.895], [5.625, 9.6, 20.214], [8.253, 7.909, 24.568], [4.185, 4.313, 20.757], [7.928, 2.668, 22.754], [3.002, 7.92, 24.566], [4.215, 2.66, 18.855], [4.15, 2.668, 24.145], [6.275, 7.838, 20.847], [1.563, 0.916, 23.041], [6.223, 10.146, 18.346], [3.002, 0.915, 24.566], [6.378, 0.992, 20.74], [0.151, 9.668, 22.555], [5.443, 7.917, 24.512], [8.351, 6.519, 15.625], [7.921, 5.066, 19.198], [3.002, 4.42, 24.576], [4.151, 6.167, 24.145], [0.074, 6.033, 20.444], [5.402, 9.662, 22.552], [6.751, 4.423, 20.842], [1.562, 3.631, 14.877], [1.48, 2.907, 18.739], [0.158, 6.162, 22.562], [9.565, 1.299, 19.778], [0.193, 0.912, 24.515], [7.925, 9.664, 22.758], [2.508, 8.734, 14.207], [1.545, 0.071, 16.016], [6.049, 2.816, 13.939], [9.963, 3.341, 14.333], [6.586, 9.692, 15.63], [5.042, 8.134, 14.66], [5.012, 6.013, 16.354], [5.003, 1.082, 15.25], [10.038, 7.671, 16.372], [3.232, 2.122, 16.483], [8.187, 8.047, 14.215], [1.046, 7.946, 20.797], [7.34, 0.775, 13.249], [5.976, 7.063, 12.664], [4.716, 5.265, 11.779], [1.129, 5.963, 16.513], [6.994, 7.495, 16.666], [1.456, 4.452, 20.918], [8.052, 4.804, 17.193], [4.028, 3.923, 14.428]]}, "structure_after_r2SCAN": {"cell_angstrom": [10.5, 10.5, 30.0], "elements": "Si O Si O O Si Si O Si O O O O Si O Si O O O O Si O Si O O Si Si Si O O O O Si O O Si O O O Si O O O Si O Si O O O O O O O Si Si O O O O O O O Si Si Si O Si O O Si O O Hf Hf Hf Hf Hf O O O Hf Hf O Hf Hf O O O O O O Hf O O O O O O Hf Hf O Hf O O O O O O Hf O O O Hf O Hf O Hf Hf O O O O O Hf O Hf O O O O O Hf Hf O Hf Hf O O O O O O O O Ac O Ac Y Ac O Ac O O Ac O O O Ac O Y O O O O", "tags": "11110010100100000000010111100001010100101010001010110011000111111111001122212222211122112112121211111212111212122212112122121212122112212111212211111111111111111111", "positions_angstrom": [[7.973, 5.263, 8.802], [7.825, 2.506, 15.589], [0.851, 0.81, 12.01], [0.141, 7.91, 13.504], [0.617, 8.298, 5.916], [5.634, 7.336, 8.596], [6.993, 3.215, 16.785], [6.863, 6.361, 9.046], [9.164, 7.992, 12.979], [8.092, 10.269, 7.992], [0.619, 5.64, 6.051], [4.981, 7.94, 9.939], [3.835, 1.949, 5.425], [0.667, 4.243, 6.882], [4.625, 6.351, 7.77], [8.202, 0.136, 6.398], [4.425, 3.103, 7.667], [7.179, 9.641, 5.586], [0.771, 4.534, 8.48], [8.822, 2.155, 8.626], [4.677, 1.736, 8.505], [3.702, 8.373, 12.077], [8.435, 2.931, 7.259], [2.676, 9.281, 9.696], [2.373, 6.032, 14.754], [3.13, 5.178, 11.151], [2.535, 2.415, 10.185], [1.352, 7.004, 6.512], [7.817, 1.752, 6.275], [5.42, 7.312, 5.424], [9.778, 3.491, 6.559], [0.556, 10.391, 10.681], [3.579, 0.453, 6.068], [9.613, 4.997, 15.413], [2.006, 3.444, 6.449], [3.425, 8.101, 10.533], [9.753, 10.49, 5.917], [1.272, 7.04, 8.145], [0.099, 6.005, 10.537], [5.799, 8.831, 5.99], [1.808, 1.45, 9.065], [2.869, 7.014, 5.963], [1.692, 0.158, 13.15], [7.788, 0.97, 9.04], [6.238, 1.427, 8.829], [0.658, 9.84, 6.413], [8.321, 4.706, 10.286], [2.009, 0.063, 5.859], [9.271, 6.088, 8.267], [0.725, 9.852, 8.022], [7.984, 0.675, 10.599], [8.764, 9.3, 12.114], [3.978, 0.544, 7.646], [3.627, 3.347, 6.271], [9.336, 5.379, 11.392], [1.695, 2.136, 11.536], [5.976, 8.555, 7.583], [4.214, 4.76, 5.672], [7.401, 4.099, 7.782], [2.752, 4.005, 10.08], [8.616, 6.725, 12.025], [4.065, 1.837, 10.024], [2.378, 4.582, 13.985], [0.277, 6.005, 8.934], [8.425, 0.379, 12.131], [2.14, 4.909, 12.422], [1.479, 10.353, 9.348], [9.553, 4.292, 12.515], [4.566, 9.791, 5.508], [4.319, 6.324, 6.168], [9.814, 1.236, 12.53], [2.782, 6.603, 10.4], [6.402, 4.296, 22.934], [8.989, 2.543, 24.033], [3.739, 9.545, 24.025], [2.458, 4.235, 19.066], [8.991, 9.543, 24.03], [7.842, 0.796, 24.458], [4.993, 6.044, 22.45], [2.271, 6.045, 22.645], [1.155, 4.296, 22.937], [4.821, 5.979, 20.369], [3.488, 9.1, 19.566], [0.021, 2.545, 20.231], [8.988, 6.042, 24.032], [5.033, 4.299, 24.409], [8.52, 6.568, 19.576], [9.158, 4.087, 19.984], [-0.218, 7.798, 24.399], [2.699, 4.595, 17.142], [5.627, 5.514, 18.646], [1.155, 7.796, 22.929], [6.646, 5.428, 14.409], [7.841, 4.296, 24.461], [0.424, 9.361, 18.686], [-0.218, 4.291, 24.406], [6.946, 2.523, 18.334], [3.15, 6.352, 19.442], [1.988, 7.935, 18.948], [7.669, 0.454, 18.577], [0.889, 0.764, 20.874], [6.404, 7.791, 22.93], [8.089, 9.504, 19.891], [2.268, 2.548, 22.649], [1.899, 7.906, 16.974], [8.62, 10.31, 16.977], [5.483, 3.408, 16.282], [-0.256, 2.538, 22.451], [5.157, 2.715, 20.164], [7.523, 6.042, 22.639], [0.804, 5.966, 18.662], [4.99, 2.554, 22.449], [6.406, 0.796, 22.931], [2.268, 9.546, 22.637], [9.989, 9.8, 20.386], [5.031, 0.797, 24.398], [-0.074, 9.346, 16.769], [5.313, 9.482, 20.078], [7.842, 7.789, 24.458], [3.833, 4.188, 20.649], [7.518, 2.548, 22.644], [2.592, 7.8, 24.456], [3.841, 2.545, 18.747], [3.739, 2.547, 24.035], [5.906, 7.708, 20.754], [1.153, 0.796, 22.931], [5.911, 10.019, 18.225], [2.592, 0.794, 24.456], [5.97, 0.874, 20.667], [-0.259, 9.547, 22.445], [5.033, 7.796, 24.402], [8.097, 6.38, 15.567], [7.556, 4.976, 19.101], [2.591, 4.299, 24.466], [3.74, 6.046, 24.035], [-0.28, 5.922, 20.313], [4.991, 9.542, 22.442], [6.393, 4.316, 20.749], [1.302, 3.548, 14.678], [1.101, 2.812, 18.628], [-0.252, 6.041, 22.452], [9.223, 1.178, 19.637], [-0.218, 0.791, 24.405], [7.515, 9.543, 22.648], [2.406, 8.694, 14.183], [1.23, -0.001, 15.943], [5.8, 2.699, 13.826], [9.694, 3.203, 14.293], [6.354, 9.578, 15.541], [4.842, 7.953, 14.606], [4.739, 5.86, 16.178], [4.721, 0.912, 15.074], [9.754, 7.524, 16.303], [2.947, 2.052, 16.278], [7.985, 7.94, 14.146], [0.693, 7.827, 20.724], [7.302, 0.76, 13.204], [5.888, 6.992, 12.582], [4.649, 5.165, 11.686], [0.857, 5.878, 16.381], [6.748, 7.324, 16.608], [1.089, 4.335, 20.82], [7.688, 4.678, 17.115], [3.777, 3.859, 14.348]]}, "run_times": ["melt and quench of 2 cells with the learned potential PET-MAD, 64 runs (164 atoms): 2,298 to 8,428 s each on 4 vCPUs (AMD EPYC, Intel Xeon).", "r²SCAN relaxation, 128 runs (164 atoms): 363 to 3,059 s each on 16 vCPUs (AMD EPYC, Intel Xeon).", "HSE06 single point, 4 runs (164 atoms): 1,008 to 1,417 s each on 16 vCPUs (AMD EPYC, Intel Xeon)."]}